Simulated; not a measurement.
{"material": "amorphous SiO₂/largely crystalline HfO₂ with an oxide layer of 75% Sm and 25% Ta", "family": "dipole layers between amorphous silica and largely crystalline hafnia", "design": {"dopant": "Sm", "codopant": "Ta", "share": 25}, "added_cations_1e14_per_cm2": {"Sm": 5.44, "Ta": 1.81}, "method": "Learned potentials made this structure. NEP89 quenched the two films, and PET-MAD relaxed them, and then, with every mass set to 25 u, melted the middle of the stack at 5000 K, held it at 3200 K for 4.5 ps, cooled it to 1400 K in 9 ps and then to 100 K, and relaxed it. r²SCAN in our DFT code at 500 eV (PAW, Γ point, dipole correction) then relaxed it for up to 12 steps, towards 0.12 eV/Å. Atoms tagged 0 stayed where the potentials put them, and those tagged 2 moved as one body. The undoped stacks' and crystalline oxides' values were calculated beforehand in our DFT code, with the same PAW files. A threshold shift is the vacuum step of a blank, which is the same stack with a layer of HfO₂, less this stack's. The learned potential is poor for open 4f shells, so it melted Y in place of Sm, and only the DFT relaxation tells the two apart. There Sm is trivalent, with its 4f electrons held in the core, so their levels are left out of the gap.", "check_against_measurements": "This method missed its check: for six elements, differences between mean shifts were 0.32 V off, where 0.25 was allowed and predicting no change gives 0.44. That supports a large change's direction, and not its size. The other quantities are unchecked. No measured shift was compared for Sm.", "limits": "There is no silicon channel, gate metal or fixed charge, and the layer was put at the interface by hand. The potentials have no explicit long-range electrostatics. PET-MAD's energies favour large dipoles more than r²SCAN's do, so it probably exaggerates differences between layers. The slab's free faces can set its gap. The melt's height is fixed by an assumed volume for each oxide, which the added thickness mostly repeats.", "note": "This is one small glass. Its step scatters from glass to glass by 0.6 to 1.2 V, depending on the layer, so only the mean of many is a prediction. A state's shares are as our DFT code divides it among the atoms, and another division would give other shares.", "caution": "Some of these results are doubtful; see the notes after them.", "zero_of_the_shifts": "The blank only adds HfO₂ to HfO₂, which should shift nothing, yet its vacuum step lies 0.26 ± 0.05 V from that of the stack with no layer, for an unknown cause. So the zero of these shifts is unsure by about that much, and those from the blank were mostly more negative than the measured ones.", "threshold_shift_of_all_cells_V": {"mean": -0.351, "standard_error": 0.07, "cells": 128, "mean_from_the_stack_with_no_layer": -0.087}, "r2SCAN": {"vacuum_step_hafnia_less_silica_eV": -2.262, "slab_gap_eV": 3.686, "highest_filled_state_shares": {"O": 0.96, "Si": 0.03, "Hf": 0.0, "Sm": 0.01, "Ta": 0.0}, "lowest_empty_state_shares": {"O": 0.35, "Si": 0.01, "Hf": 0.15, "Sm": 0.01, "Ta": 0.48}, "threshold_shift_V": 1.528, "largest_force_left_eV_per_angstrom": 0.114, "dopants": {"Sm": {"effective_coordination_number": 5.61, "oxygen_bond_angstrom": 2.335, "share_of_its_oxygens_on_Si": 0.62, "share_of_its_oxygens_on_Hf": 0.42}, "Ta": {"effective_coordination_number": 4.98, "oxygen_bond_angstrom": 1.943, "share_of_its_oxygens_on_Si": 0.1, "share_of_its_oxygens_on_Hf": 0.7}}, "Si_O_Si_bridges": 40, "oxygens_on_one_Si": 16, "O_O_bonds": 0}, "structure_from_the_learned_potentials": {"cell_angstrom": [10.5, 10.5, 30.0], "elements": "O O Si O O O O O O O Si O O O Si Si O O Si Si O O Si Si O O Si O Si Si O Si Si Si Si Si O Si Si O Si O Si O O O O O Si O O O O O O Si O O O O O O O Si O O Si O O O O O O Hf Hf Hf O O O Hf O O O O O Hf O O O Hf Hf Hf O O O Hf O O O O O Hf O O O O O O O Hf O O O O Hf O Hf O O Hf Hf O O O Hf O O O O O Hf O Hf Hf Hf Hf O Hf O O O Hf O Hf O Sm O O O Ta Sm O Sm Ta O O O Sm Sm O O O O O Sm O", "tags": "1010001011010010111101101000001110001111111110101111000010000010000101112211222121112211111212222121121221212212111112122111222222211112111222211111111111111111111111", "positions_angstrom": [[8.841, 8.876, 10.341], [10.096, 2.97, 6.362], [1.259, 8.803, 13.102], [10.276, 7.886, 8.485], [8.275, 9.634, 7.842], [0.673, 5.413, 7.603], [7.997, 3.747, 10.666], [6.567, 9.819, 5.697], [9.833, 5.498, 10.963], [6.333, 4.815, 13.393], [7.968, 6.648, 6.711], [10.268, 5.221, 18.8], [10.433, 0.871, 7.906], [6.603, 4.826, 8.703], [0.138, 5.791, 17.27], [10.237, 1.318, 6.352], [4.741, 9.798, 14.415], [8.222, 0.246, 14.007], [7.609, 0.718, 12.522], [0.778, 6.108, 11.46], [8.426, 7.992, 5.855], [1.401, 2.586, 13.526], [5.878, 3.363, 12.741], [3.906, 7.888, 8.261], [7.832, 7.053, 13.422], [9.047, 0.356, 5.727], [1.273, 0.52, 8.737], [5.052, 3.951, 6.881], [8.095, 9.594, 6.229], [8.754, 8.41, 8.793], [5.547, 3.737, 11.149], [6.615, 6.307, 12.696], [3.438, 1.939, 10.184], [2.573, 0.771, 6.197], [4.541, 2.48, 7.332], [5.128, 10.182, 6.362], [1.43, 6.411, 10.021], [8.635, 0.335, 15.57], [9.844, 9.99, 11.046], [10.479, 9.638, 12.507], [6.67, 4.614, 10.321], [5.386, 7.364, 12.98], [1.414, 3.353, 12.094], [2.831, 2.871, 11.427], [1.535, 4.94, 12.284], [2.347, 10.496, 7.633], [7.057, 2.217, 12.73], [4.578, 6.407, 8.112], [9.548, 3.986, 10.374], [0.105, 3.036, 11.174], [6.736, 6.057, 11.075], [4.522, 0.468, 17.055], [7.896, 7.128, 8.28], [5.435, 1.147, 7.044], [3.135, 2.264, 6.536], [9.962, 4.317, 7.324], [8.823, 0.709, 11.428], [4.354, 2.448, 8.938], [2.32, 7.533, 8.022], [6.473, 6.124, 6.354], [8.878, 5.3, 6.601], [1.109, 0.936, 5.516], [4.149, 8.414, 9.744], [0.96, 6.769, 8.497], [9.624, 3.639, 8.771], [4.681, 8.892, 7.247], [5.628, 5.337, 7.504], [2.011, 1.74, 9.435], [3.78, 10.468, 5.438], [0.925, 7.333, 12.485], [10.056, 0.958, 15.968], [0.602, 10.204, 10.012], [5.735, 5.655, 22.552], [6.99, 2.153, 24.133], [8.576, 3.934, 19.295], [5.903, 2.183, 20.5], [8.458, 5.657, 22.738], [5.736, 2.154, 22.551], [5.698, 0.404, 24.508], [3.386, 9.588, 15.775], [5.696, 7.41, 24.507], [1.73, 0.231, 20.289], [6.56, 10.017, 12.3], [0.297, 4.492, 16.36], [0.443, 3.906, 24.499], [9.574, 7.406, 23.026], [7.074, 7.494, 20.02], [9.935, 7.318, 20.927], [9.763, 3.964, 20.913], [3.313, 0.357, 18.96], [8.454, 0.397, 19.245], [6.992, 9.152, 24.133], [7.053, 0.446, 20.688], [3.21, 2.156, 22.747], [5.739, 9.15, 22.55], [9.573, 3.905, 23.025], [0.444, 0.405, 24.5], [4.72, 7.363, 20.976], [8.46, 9.154, 22.739], [4.507, 3.938, 20.69], [4.313, 9.058, 19.079], [4.322, 7.408, 23.037], [1.35, 6.887, 17.37], [8.14, 7.404, 24.556], [2.885, 3.906, 24.559], [3.788, 7.614, 16.508], [5.697, 3.908, 24.508], [2.513, 0.874, 15.32], [8.137, 3.906, 24.552], [1.735, 9.154, 24.133], [5.761, 3.451, 16.441], [0.443, 7.405, 24.5], [2.212, 9.552, 17.697], [1.745, 3.752, 20.585], [5.952, 5.814, 20.293], [7.09, 9.51, 18.573], [0.673, 2.045, 20.363], [0.486, 5.65, 22.543], [7.051, 3.93, 20.611], [1.736, 5.653, 24.132], [6.992, 5.656, 24.133], [4.645, 2.212, 18.835], [4.493, 0.512, 20.792], [7.369, 1.086, 16.289], [9.573, 0.406, 23.027], [3.208, 9.158, 22.747], [2.884, 0.406, 24.562], [3.209, 5.657, 22.746], [0.483, 2.153, 22.545], [8.139, 0.404, 24.554], [4.324, 0.406, 23.038], [9.734, 0.398, 20.896], [7.71, 7.549, 17.909], [0.413, 9.07, 20.442], [5.85, 9.106, 20.378], [4.325, 3.908, 23.036], [1.793, 7.736, 20.056], [3.143, 7.428, 18.457], [9.435, 6.904, 17.01], [0.485, 9.151, 22.545], [8.456, 2.155, 22.739], [1.737, 2.155, 24.131], [2.882, 7.406, 24.56], [0.831, 5.746, 20.482], [8.584, 9.27, 16.036], [4.61, 9.066, 11.649], [7.499, 5.501, 18.57], [3.324, 4.213, 17.317], [4.68, 2.769, 13.597], [5.89, 1.837, 17.187], [1.114, 2.494, 15.743], [9.798, 9.374, 18.741], [6.8, 8.666, 14.348], [3.176, 3.782, 19.108], [2.08, 2.165, 18.692], [1.41, 8.811, 14.761], [9.687, 2.143, 18.962], [5.045, 5.639, 16.466], [0.245, 8.812, 16.681], [4.874, 6.116, 18.59], [4.091, 0.76, 11.06], [2.555, 5.605, 19.37], [6.561, 7.263, 16.388], [2.624, 9.49, 12.595], [3.309, 1.216, 13.256], [7.177, 2.144, 18.709]]}, "structure_after_r2SCAN": {"cell_angstrom": [10.5, 10.5, 30.0], "elements": "O O Si O O O O O O O Si O O O Si Si O O Si Si O O Si Si O O Si O Si Si O Si Si Si Si Si O Si Si O Si O Si O O O O O Si O O O O O O Si O O O O O O O Si O O Si O O O O O O Hf Hf Hf O O O Hf O O O O O Hf O O O Hf Hf Hf O O O Hf O O O O O Hf O O O O O O O Hf O O O O Hf O Hf O O Hf Hf O O O Hf O O O O O Hf O Hf Hf Hf Hf O Hf O O O Hf O Hf O Sm O O O Ta Sm O Sm Ta O O O Sm Sm O O O O O Sm O", "tags": "1010001011010010111101101000001110001111111110101111000010000010000101112211222121112211111212222121121221212212111112122111222222211112111222211111111111111111111111", "positions_angstrom": [[8.816, 8.888, 10.333], [10.096, 2.97, 6.362], [1.154, 8.848, 12.925], [10.276, 7.886, 8.485], [8.275, 9.634, 7.842], [0.673, 5.413, 7.603], [7.957, 3.764, 10.666], [6.567, 9.819, 5.697], [9.768, 5.527, 10.892], [6.35, 4.822, 13.429], [7.968, 6.648, 6.711], [9.993, 5.203, 18.448], [10.433, 0.871, 7.906], [6.603, 4.826, 8.703], [-0.151, 5.81, 16.923], [10.237, 1.318, 6.352], [4.588, 9.822, 14.192], [8.311, 0.36, 13.832], [7.615, 0.798, 12.39], [0.702, 6.127, 11.394], [8.426, 7.992, 5.855], [1.374, 2.683, 13.497], [5.852, 3.395, 12.73], [3.906, 7.888, 8.261], [7.825, 7.104, 13.327], [9.047, 0.356, 5.727], [1.273, 0.52, 8.737], [5.052, 3.951, 6.881], [8.095, 9.594, 6.229], [8.754, 8.41, 8.793], [5.502, 3.791, 11.158], [6.6, 6.303, 12.697], [3.396, 1.994, 10.152], [2.573, 0.771, 6.197], [4.541, 2.48, 7.332], [5.128, 10.182, 6.362], [1.439, 6.361, 9.995], [8.508, 0.468, 15.423], [9.794, 10.051, 10.967], [10.373, 9.739, 12.455], [6.638, 4.635, 10.315], [5.301, 7.234, 13.105], [1.378, 3.437, 12.075], [2.788, 2.965, 11.368], [1.478, 5.024, 12.283], [2.347, 10.496, 7.633], [7.023, 2.262, 12.677], [4.578, 6.407, 8.112], [9.505, 3.997, 10.353], [0.067, 3.086, 11.181], [6.676, 6.077, 11.077], [4.357, 0.402, 16.821], [7.896, 7.128, 8.28], [5.435, 1.147, 7.044], [3.135, 2.264, 6.536], [9.962, 4.317, 7.324], [8.782, 0.804, 11.25], [4.354, 2.448, 8.938], [2.32, 7.533, 8.022], [6.473, 6.124, 6.354], [8.878, 5.3, 6.601], [1.109, 0.936, 5.516], [4.135, 8.413, 9.727], [0.96, 6.769, 8.497], [9.624, 3.639, 8.771], [4.681, 8.892, 7.247], [5.628, 5.337, 7.504], [1.971, 1.772, 9.417], [3.78, 10.468, 5.438], [0.739, 7.405, 12.336], [9.929, 0.924, 15.975], [0.597, 10.197, 9.993], [5.419, 5.615, 22.182], [6.674, 2.113, 23.763], [8.291, 3.925, 18.945], [5.6, 2.181, 20.15], [8.142, 5.617, 22.368], [5.419, 2.114, 22.181], [5.382, 0.364, 24.138], [3.215, 9.536, 15.539], [5.38, 7.37, 24.137], [1.431, 0.179, 19.953], [6.58, 10.085, 12.206], [-0.11, 4.542, 15.984], [0.127, 3.866, 24.129], [9.258, 7.366, 22.656], [6.764, 7.476, 19.726], [9.628, 7.269, 20.57], [9.477, 3.944, 20.551], [3.04, 0.309, 18.644], [8.143, 0.375, 18.932], [6.676, 9.112, 23.763], [6.768, 0.444, 20.378], [2.894, 2.116, 22.377], [5.422, 9.111, 22.179], [9.256, 3.866, 22.655], [0.128, 0.365, 24.13], [4.39, 7.288, 20.576], [8.143, 9.115, 22.369], [4.214, 3.905, 20.374], [4.029, 9.0, 18.757], [4.006, 7.368, 22.667], [1.115, 6.831, 17.058], [7.823, 7.364, 24.186], [2.568, 3.866, 24.189], [3.56, 7.566, 16.225], [5.38, 3.868, 24.138], [2.321, 0.788, 15.193], [7.821, 3.866, 24.181], [1.418, 9.114, 23.763], [5.42, 3.508, 16.263], [0.126, 7.365, 24.13], [1.986, 9.496, 17.433], [1.463, 3.683, 20.189], [5.644, 5.752, 19.894], [6.75, 9.519, 18.285], [0.377, 1.986, 19.995], [0.17, 5.61, 22.173], [6.763, 3.903, 20.259], [1.42, 5.613, 23.762], [6.675, 5.616, 23.762], [4.334, 2.227, 18.501], [4.202, 0.476, 20.437], [7.182, 1.258, 15.95], [9.257, 0.366, 22.657], [2.891, 9.118, 22.377], [2.567, 0.366, 24.192], [2.892, 5.617, 22.376], [0.166, 2.114, 22.175], [7.823, 0.364, 24.184], [4.008, 0.366, 22.668], [9.443, 0.361, 20.542], [7.54, 7.603, 17.715], [0.123, 9.016, 20.098], [5.553, 9.085, 20.034], [4.008, 3.868, 22.666], [1.487, 7.677, 19.709], [2.907, 7.325, 18.155], [9.18, 6.948, 16.692], [0.168, 9.111, 22.175], [8.14, 2.115, 22.369], [1.42, 2.115, 23.761], [2.566, 7.366, 24.19], [0.532, 5.712, 20.125], [8.312, 9.413, 15.913], [4.583, 9.078, 11.648], [7.27, 5.538, 18.3], [2.752, 4.03, 16.908], [4.657, 2.849, 13.618], [5.636, 1.854, 16.87], [1.07, 2.609, 15.796], [9.392, 9.238, 18.482], [6.758, 8.777, 14.257], [2.875, 3.752, 18.734], [1.768, 2.08, 18.334], [1.364, 8.766, 14.553], [9.386, 2.114, 18.622], [4.882, 5.738, 15.82], [0.031, 8.872, 16.377], [4.553, 5.869, 18.176], [4.056, 0.814, 11.01], [2.278, 5.557, 19.067], [6.368, 7.341, 16.201], [2.498, 9.517, 12.392], [3.218, 1.268, 13.168], [6.875, 2.121, 18.394]]}, "notes_on_the_results": {"known_limit": "Where our DFT code holds a lanthanide's 4f shell in the core, it uses pslibrary's PAW files with an added f projector. That projector was set by agreement with VASP, so a repeat in VASP isn't wholly independent. "}, "run_times": ["melt and quench of 2 cells with the learned potential PET-MAD, 64 runs (166 atoms): 3,091 to 5,809 s each on 4 vCPUs (AMD EPYC, Intel Xeon).", "r²SCAN relaxation in our DFT code, 128 runs (166 atoms): 147 to 1,119 s each on 16 vCPUs (AMD EPYC, Intel Xeon).", "HSE06 single point in our DFT code, 4 runs (166 atoms): 480 to 665 s each on 16 vCPUs (AMD EPYC)."]}